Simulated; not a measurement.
{"formula": "ErVO4", "space_group": "I4_1/amd", "property": "the elastic constants, and the bulk, shear and Young's moduli, in a hybrid", "method": {"name": "small strains in a hybrid, starting from the crystal as relaxed in HSEsol", "program": "dft", "run_in": "HSEsol", "as_run": ["The DFT code strained the relaxed crystal in HSEsol. Its stresses are corrected for a coarse k-mesh by runs of r²SCAN."], "in_general": "The crystal is strained slightly along each independent direction, in the hybrid that relaxed it and its own magnetic order. Each cell's atoms are relaxed on a coarse k-mesh, and r²SCAN's change of stress on a fine one corrects for that, except in a magnetic or correlated insulator, or where a strain nearly closes r²SCAN's gap. The moduli are Hill's means at 0 K. The DFT code relaxes the crystal and each strained cell's atoms, and gives the stresses. Our own scripts combine them and fit the constants.", "caveats": ["Our PAW files hold the 4f electrons of Er in the core, as those of a trivalent ion, so its 4f moments and levels are left out unless a method treats that shell by name."]}, "notes": ["The DFT code strained the relaxed crystal in HSEsol. Its stresses are corrected for a coarse k-mesh by runs of r²SCAN."], "caution": "Some of these results are doubtful; see the notes after them.", "structure": {"origin_choice": 2, "cell": {"a": 7.004, "c": 6.169}, "sites": [["Er", "4a", 0, 0.75, 0.125], ["V", "4b", 0, 0.25, 0.375], ["O", "16h", 0, 0.0653, 0.1998]], "relaxed_in": "HSEsol", "starting_structure": "a measured one from the Crystallography Open Database"}, "values": {"bulk_modulus_in_GPa": 157, "shear_modulus_in_GPa": 59, "Young's_modulus_in_GPa": 158}, "notes_on_the_results": {"notes": ["Elastic constants in GPa (atoms relaxed under strains of about 1%, x along a and y in the plane of a and b): C₁₁ = 285, C₁₂ = 56.9, C₁₃ = 97.4, C₃₃ = 358, C₄₄ = 53.2, C₆₆ = 20.9.", "A polycrystal, by Hill's mean: bulk modulus 157 GPa, shear modulus 59.4 GPa, Young's modulus 158 GPa, Poisson's ratio 0.33. The crystal is so anisotropic that the mean is only a rough guide, since Reuss's and Voigt's bounds put the shear modulus between 48.3 and 70.5 GPa.", "Held at HSEsol's lattice and not its own, and with its atoms relaxed, r²SCAN gives a bulk modulus of 170 GPa and a shear modulus of 58.9 GPa."]}, "run_times": {"this_calculation": ["r²SCAN relaxation in a fixed cell for the elastic constants, 3 runs (12 atoms, 5×5×5 k-mesh, 4 steps): 8 to 14 s each on 4 vCPUs, summing to 32 s.", "r²SCAN relaxation in a fixed cell for the elastic constants, 2 runs (12 atoms, 5×5×5 k-mesh, 5 steps): 7 to 8 s each on 16 vCPUs (AMD EPYC).", "HSEsol relaxation in a fixed cell for the elastic constants, 4 runs (12 atoms, 3×3×3 k-mesh): from 42 s (4 steps) to 54 s (5 steps) on 16 vCPUs (AMD EPYC), summing to 3.1 min.", "r²SCAN single point for the elastic constants, 8 runs (12 atoms): from 3 s (3×3×3 k-mesh) to 5 s (5×5×5 k-mesh) on 4 vCPUs (AMD EPYC), summing to 31 s.", "Together these used 58 vCPU-minutes."]}}